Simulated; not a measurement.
{"formula": "C5H5AgClN3O3", "space_group": "P2_12_12", "property": "point defect", "of": {"defect": "N vacancy", "site": ["N", "4c", 0.0718, 0.6521, 0.1702]}, "method": {"name": "DD-RSH-CAM supercell at one k-point, with the atoms held where r²SCAN+rVV10 left them after a search in PBEsol, and corrected for its size", "program": "VASP 6.6.1, with our DFT code for the band gap and the permittivities, and pydefect 0.10.1 for the correction", "known_error": "Seven anion vacancies' levels were 0.2 eV from measured ones on average."}, "notes": ["Only the nearest neighbours are listed, so longer bonds may be left out.", "The remaining notes are on the crystal's structure and ground state.", "r²SCAN+rVV10 puts Cu's and Ag's filled d levels too high, so such a compound's gap is typically 0.6 to 1.1 eV too narrow, and can close."], "caution": "Some of these results are doubtful; see the notes after them.", "values": {"host_band_gap_eV": 5.55, "stable_charges": [1, 0, -1], "transition_levels": [{"charges": "+1/0", "above_valence_band_eV": 1.72, "below_conduction_band_eV": 3.82}, {"charges": "0/-1", "above_valence_band_eV": 3.84, "below_conduction_band_eV": 1.71}]}, "structure": {"cell": {"a": 7.677, "b": 13.062, "c": 8.171}, "sites": [["Ag", "4c", 0.1007, 0.2337, 0.2965], ["C", "4c", 0.085, 0.6528, 0.009], ["C", "4c", 0.1618, 0.5817, 0.2548], ["C", "4c", 0.1869, 0.5847, 0.9178], ["C", "4c", 0.2238, 0.0101, 0.9927], ["C", "4c", 0.2357, 0.0094, 0.8235], ["O", "4c", 0.1268, 0.3969, 0.5315], ["O", "4c", 0.1245, 0.9058, 0.3423], ["O", "4c", 0.1791, 0.7773, 0.5021], ["N", "4c", 0.0718, 0.6521, 0.1702], ["N", "4c", 0.2061, 0.5954, 0.7494], ["N", "4c", 0.2272, 0.86, 0.4376], ["H", "4c", 0.0949, 0.6162, 0.6902], ["H", "4c", 0.1461, 0.5834, 0.3861], ["H", "4c", 0.1465, 0.9537, 0.0575], ["H", "4c", 0.1678, 0.9517, 0.7526], ["H", "4c", 0.2599, 0.5314, 0.698], ["Cl", "4c", 0.0298, 0.2536, 0.9042]], "relaxed_in": "r²SCAN+rVV10", "starting_structure": "a measured one from the Crystallography Open Database"}, "ground_state": {"method": "r²SCAN+rVV10", "program": "our DFT code", "energy_above_hull_meV_per_atom": 459, "magnetic_order": "none"}, "notes_on_the_results": {"notes": ["Charges from +3 to −1 were calculated, in a supercell of 144 atoms whose images lie 11.2 Å apart. There, at one mean-value k-point, away from Γ, VASP relaxed 16 defect structures with PBEsol, and then, with r²SCAN+rVV10, the best at each charge that the defect held. A relaxation stops, often at its first step in the second functional, once it is predicted to gain under 4 meV more in the first or 8 meV in the second, and that gain is counted. One that runs out of steps may have up to 50 meV left. The size correction (after Kumagai and Oba) uses a static permittivity taken as 4.1 to 4.6 by axis. In our DFT code's perturbation theory with r²SCAN a polar vibration is too near zero in frequency to fix the permittivity, and that vibration is taken as real and very soft. Of two sites it is on the one that is lowest at a charge of +3, by 0.89 eV in PBEsol. Its other charges were started only there, and on another site its levels may differ.", "VASP then ran DD-RSH-CAM on three of the defect's structures and on the perfect cell, with the atoms held. Those are the states that were stable in r²SCAN or might become so, and the hybrid hasn't tested any other charge. The valence-band top is the perfect cell's highest level, moved by r²SCAN's step from its k-point to the true top, and the gap of 5.5 eV is DD-RSH-CAM's by our DFT code. DD-RSH-CAM's share of exact exchange falls from 100% at short range to 35% at long range, which is the inverse of the crystal's electronic permittivity, and is half way between at 0.4 Å.", "As the Fermi level rises through the gap, the defect's charge goes from +1 to 0, then −1. (+1/0) lies 1.72 eV above the valence-band top and 3.82 eV below the conduction-band bottom. (0/−1) lies 3.84 eV above the valence-band top and 1.71 eV below the conduction-band bottom.", "Counting from the valence-band top, the study from r²SCAN+rVV10's energies, in HSE06's gap of 3.7 eV, has (+1/0) at 0.82 eV; (0/−1) at 2.61 eV. That puts (+1/0) 2.90 eV and (0/−1) 1.11 eV below HSE06's conduction-band bottom.", "At a charge of +1, its 2 nearest C (at first 1.33 Å away) move by 0.2 to 0.4 Å inwards, and two C have formed a bond of 1.35 Å. At a charge of 0, with one unpaired electron and 84% of the atoms' spin on three C and one N, its 2 nearest C (at first 1.33 Å away) move about 0.25 Å inwards, and two C have formed a bond of 1.37 Å. At a charge of −1, one Cl atom nearby moves 1.2 Å towards the site, and then has 1 C at 1.75 Å, and two C have formed a bond of 1.41 Å.", "At a charge of +1, DD-RSH-CAM leaves a force of 1.1 eV/Å, net of any in the perfect cell, on an atom, so that state might gain up to some tenths of an eV by relaxing.", "It didn't settle on every site, so a lower one may have been missed.", "In the study in r²SCAN, the last hole at a charge of +1 is bound hardly more deeply, if at all, than one that traps itself in the perfect crystal, which gains 0.68 eV with its self-interaction avoided. So it may belong or pass to the host, and that charge may not be stable. In our tests on nine oxides of Zn, Cd or main-group metals, DD-RSH-CAM's gap was always wider than the measured one, by 0.7 eV on average. So this gap may be too wide, and levels may lie nearer one edge or both than is given.", "The remaining notes are on the crystal's structure and ground state.", "Its volume ends 5% smaller than in the measured structure from which it began. The calculation leaves out thermal and zero-point expansion."]}, "run_times": {"this_property": ["Our DFT code, r²SCAN DFPT permittivity and Born charges with their ground state (72 atoms, 18 k-points, further k-points of its own for the field's response): 70 s on 16 vCPUs (Intel Xeon).", "Our DFT code, RPA@r²SCAN dielectric matrix at one q-point with its ground state (72 atoms, 1 k-point, 3,418 empty bands, 100 eV screening cutoff): 5.3 min on 16 vCPUs (Intel Xeon).", "Our DFT code, DD-RSH-CAM single point (72 atoms, 8 k-points): 4.8 min on 32 vCPUs (Intel Xeon).", "Our DFT code, DD-RSH-CAM's screened stand-in single point with band energies (72 atoms, 8 k-points, bands at 2 k-points): 6.4 min on 32 vCPUs (Intel Xeon).", "Our DFT code, r²SCAN single point, 2 runs (72 atoms): 15 s (18 k-points) and 33 s (75 k-points) on 16 vCPUs (AMD EPYC).", "Our DFT code, r²SCAN single point with band energies, 4 runs (72 atoms): from 19 s (18 k-points, bands at 7 k-points) to 28 s (18 k-points, bands at 20 k-points) on 16 vCPUs (AMD EPYC), summing to 1.7 min.", "Our DFT code, HSE06 single point with band energies (72 atoms, 8 k-points, bands at 3 k-points): 4.2 min on 32 vCPUs (AMD EPYC).", "Our DFT code, r²SCAN DFPT Γ-point phonons, permittivity and Born charges with their ground state (72 atoms, 18 k-points, further k-points of its own for the field's response): 9.2 min on 16 vCPUs (AMD EPYC).", "pydefect, finite-size charge corrections, 16 runs: 2 to 5 s each on 4 vCPUs, summing to 49 s.", "Its runs, timed or not, include those on the perfect crystal, and the semilocal search for the defect's structures."]}}